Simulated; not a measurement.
{"formula": "CoPa2SnO8", "space_group": "Cmmm", "property": "refractive index and optical absorption", "method": {"name": "r²SCAN+U by independent particles, moved to HSE06's gap, without excitons, local fields, phonons or spin–orbit coupling", "program": "dft", "known_error": "We have no test on magnets, and in our tests on 54 other crystals with direct gaps over 1.2 eV, it missed the refractive index measured below the gap by 3% on average."}, "notes": ["In a magnet one shift for all transitions is crude, and those within an ion's own shell, which colour many such crystals, are missing. If p, d or f levels of Pa form a band edge, spin–orbit coupling mixes them, which can brighten a weak or forbidden transition, though not one that parity forbids. r²SCAN+U misplaces the f levels of Pa, so the transitions from or to them are unreliable.", "Spin–orbit coupling, which is left out, narrows the band gap by an estimated 0.14 eV, and may move the onsets by as much.", "The onsets share the error of HSE06's gap. In our tests on 44 magnetic insulators of 3d metals, HSE06 missed the measured gap, mostly an edge of absorption, by 0.7 eV on average, and was usually too wide.", "The remaining notes are on the crystal's structure and ground state.", "Few compounds of Pa have been made, so a missing competing phase is likelier than usual.", "In our tests on oxides, the gap in r²SCAN with a U missed measured ones by 0.5 eV on average, and was about as often too wide as too narrow.", "With spin–orbit coupling a gap in r²SCAN+U is usually too narrow, so it needn't be nearer the real one than the gap without.", "r²SCAN+U can choose the wrong magnetic order, or give one to a crystal that really has none."], "structure": {"cell": {"a": 6.729, "b": 6.856, "c": 7.045}, "sites": [["Co", "2a", 0, 0, 0], ["Pa", "4l", 0, 0.5, 0.2465], ["Sn", "2d", 0, 0, 0.5], ["O", "4g", 0.3017, 0, 0], ["O", "4h", 0.3038, 0, 0.5], ["O", "8n", 0, 0.1909, 0.2681]], "relaxed_in": "r²SCAN+U (U = 2.3 eV on Co)", "starting_structure": "a calculated one from the Alexandria database"}, "values": {"refractive_index_at_long_wavelengths": 2.06, "electronic_permittivity": 4.25, "refractive_index_at_589_nm": 2.11, "refractive_index_at_589_nm_by_polarisation": {"along a": 2.02, "along b": 2.15, "along c": 2.16}, "birefringence_at_long_wavelengths": 0.139, "birefringence_at_589_nm": 0.146, "abbe_number": 31, "onset_of_direct_absorption_at_1_per_μm_eV": 4.43, "onset_above_band_gap_eV": 0.21, "onset_of_direct_absorption_at_10_per_μm_eV": 4.96, "direct_absorption_at_589_nm_per_μm": 0, "efficiency_of_an_ideal_solar_cell_0.5_μm_thick_by_direct_absorption_percent": 0.0}, "ground_state": {"method": "r²SCAN+U", "program": "dft", "energy_above_hull_meV_per_atom": 66, "magnetic_order": "antiferromagnetic"}, "notes_on_the_results": {"notes": ["Every transition is moved up by 1.08 eV, which makes the least direct gap 4.30 eV, as in HSE06. The band gap in HSE06 is 4.22 eV, and without phonons nothing is absorbed between the two.", "The transition across r²SCAN+U's least direct gap is forbidden or nearly so: its Kane energy 2|p|²/m is under 0.01 eV. The first transition at that point whose mean Kane energy is 1 eV or more lies 2.50 eV higher.", "The polarisations' onsets lie close together: their spread, from where one reaches 1 per μm to where all do, is 0.03 eV.", "Up to 11 eV, the mean ε₂, smoothed by 0.1 eV, has peaks of 3.5 at 5.9 eV, 5.2 at 7.9 eV and 5.0 at 10.1 eV."]}, "run_times": {"this_property": ["HSE06 single point with band energies (24 atoms, 16 k-points, bands at 3 k-points, spin-polarised): 5.5 min on 16 vCPUs (Intel Xeon).", "r²SCAN+U single point with independent-particle optics, 2 runs (24 atoms, 128 k-points, spin-polarised): 2.0 min (1 k-point for the optics, 96 empty bands) and 22 min (129 empty bands, k·p interpolation between the k-points) on 16 vCPUs (Intel Xeon).", "Together these used 7.8 vCPU-hours."]}}